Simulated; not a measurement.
{"formula": "BiVO(PO4)", "space_group": "P-1", "property": "band gap", "method": {"name": "HSE06, without phonons or spin–orbit coupling, but for the values that name the coupling", "program": "dft", "known_error": "In our tests on seven magnetic oxides of Ti or V, HSE06's gap was 0.9 to 2.2 eV wider than the measured one."}, "notes": ["HSE06's band edges were sought on its k-mesh, at points where the ground state's bands lie at or near their edges, and where its own levels pointed to a narrower gap. So a place that symmetry doesn't fix is usually taken from those bands, and is only rough.", "HSE06 can hold up moments and open a false gap in a compound that is really a metal, as many with one d electron or a mixed valence are.", "That is with the moments along c, and is only an estimate, since a magnet's band edges may be other states in the two methods.", "Coordinates of k are in the reciprocal axes of the conventional cell.", "The remaining notes are on the crystal's structure and ground state.", "r²SCAN+U can choose the wrong magnetic order, or give one to a crystal that really has none."], "structure": {"cell": {"a": 5.34, "b": 6.65, "c": 6.715, "alpha": 110.56, "beta": 106.6, "gamma": 98.07}, "sites": [["Bi", "2i", 0.1093, 0.2748, 0.0474], ["V", "2i", 0.3279, 0.863, 0.7292], ["P", "2i", 0.3383, 0.3198, 0.6181], ["O", "2i", 0.1058, 0.2754, 0.3952], ["O", "2i", 0.2384, 0.168, 0.7249], ["O", "2i", 0.262, 0.9973, 0.0456], ["O", "2i", 0.4022, 0.7215, 0.4199], ["O", "2i", 0.4004, 0.5683, 0.7859]], "relaxed_in": "r²SCAN+U (U = 1 eV on V)", "starting_structure": "a calculated one from the Open Quantum Materials Database"}, "values": {"band_gap_eV": 2.16, "gap_type": "indirect, but nearly direct", "valence_top_at": "zone-boundary point k = (0, 0, 0.5)", "conduction_bottom_at": "near k = (0.46, 0.24, −0.3)", "least_direct_gap_eV": 2.17, "least_direct_gap_at": "near k = (0.46, 0.24, −0.3)", "band_gap_with_spin_orbit_eV": 1.84, "sizes_of_the_largest_moments_within_atomic_spheres_μB": {"V": 2.26}}, "ground_state": {"method": "r²SCAN+U", "program": "dft", "energy_above_hull_meV_per_atom": 67, "band_gap_eV": 1.44, "band_gap_with_spin_orbit_eV": 1.12, "magnetic_order": "antiferromagnetic"}, "notes_on_the_results": {"notes": ["The gap with spin–orbit coupling is HSE06's, less the 0.32 eV that the coupling takes from the gap in r²SCAN+U on this structure."]}, "run_times": {"this_property": ["HSE06 single point with band energies (16 atoms, 36 k-points, bands at 10 k-points, spin-polarised): 51 s on 16 vCPUs (AMD EPYC)."]}}